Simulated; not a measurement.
{"formula": "Dy3Fe2Si3", "space_group": "Cmcm", "property": "surface energy and work function", "of": {"face": "(0 2 1)", "terminations": ["Si, with Dy at 0.38 Å beneath it as cut", "Si, with DyFe at 1.02 Å beneath it as cut"]}, "method": {"name": "r²SCAN on a slab", "program": "our DFT code", "known_error": "In our r²SCAN tests on four faces of Fe and Ni, work functions were 0.25 to 1.0 eV too low, and Fe's mean surface energy matched measurement; other magnets' are untested."}, "notes": ["The slab was started in the crystal's magnetic order, and no other was tried at the face.", "The surface stress is rough: in our test on one face of a metal, it went from 0.8 to 1.9 N/m with the mesh and the thickness.", "The moments are sizes, for each element's outermost atoms, however deep those lie. Each is within a sphere whose radius is about 0.4 of its atom's shortest bond, so a change in that bond at the face changes the value by that alone.", "The cut isn't flat, but goes round some atoms.", "The cut breaks 19.7 Dy–Si (2.89 to 3.22 Å), 13.1 Dy–Fe (2.99 to 3.22 Å), 11.5 Dy–Dy (3.54 to 3.61 Å) and 1.6 Fe–Si (2.58 Å) bonds per nm², for the two new faces together.", "The slab's two sides differ, so its energy and stress are their means, and any pair of numbers is in the order of the terminations.", "The slab is bare and stoichiometric. A learned potential (PET-OMat) chose its cut and starting positions, from which r²SCAN relaxed it, with its middle held. A reconstruction may have been missed, and no other thickness was tried.", "The remaining notes are on the crystal's structure and ground state.", "Dy is calculated as trivalent, with its 4f electrons held in the core, so their moment and levels are left out. Its PAW file is pslibrary's, regenerated with an added f projector that was set by agreement with VASP.", "r²SCAN puts the magnetic metals Cr, Fe and Co too low in energy beside many of their compounds, so one that has been made can seem unstable, most of all where that element is among its competing phases.", "r²SCAN can give a metal moments that are too large, or that the real one lacks, and can choose the wrong order."], "caution": "Some of these results are doubtful; see the notes after them.", "structure": {"cell": {"a": 4.134, "b": 10.493, "c": 13.792}, "sites": [["Dy", "4c", 0, 0.1332, 0.25], ["Dy", "8f", 0, 0.4185, 0.1125], ["Fe", "8f", 0, 0.2858, 0.5833], ["Si", "4c", 0, 0.8263, 0.25], ["Si", "8f", 0, 0.1194, 0.0399]], "relaxed_in": "r²SCAN", "starting_structure": "a calculated one from the Materials Project", "slab": {"atoms": 96, "thickness_A": 14.7, "surface_cell": {"a": 8.27, "b": 14.9, "gamma": 97.9}}}, "values": {"mean_surface_energy_J_per_m2": 1.43, "work_function_eV": [3.52, 2.57], "mean_tensile_surface_stress_averaged_over_directions_N_per_m": 0.6, "outer_atoms_move_out_from_slab_middle_A": [{"Si": -0.15}, {"Si": -0.07}], "moment_within_spheres_of_topmost_atoms_μB": [{"Fe": 2.65}, {"Fe": 1.98}], "their_moment_within_spheres_in_the_crystal_μB": [{"Fe": 2.4}, {"Fe": 2.4}]}, "ground_state": {"method": "r²SCAN", "program": "our DFT code", "energy_above_hull_meV_per_atom": 34, "magnetic_order_without_4f_moments": "antiferromagnetic"}, "notes_on_the_results": {"notes": ["Relaxing moves Dy atoms by up to 3.2 Å, so the values are of a face that has rearranged, and may no longer end as it was cut.", "Another cut of this face gives 1.45 J/m², as the mean of its two sides.", "The remaining notes are on the crystal's structure and ground state.", "In its magnetic order, a distortion shifts atoms by up to 0.02 Å, which is averaged out in the structure that is given."]}, "run_times": {"this_property": ["The learned potential PET-OMat, first guess at the structure, which DFT may not use (32 atoms): 16 s on 4 vCPUs (AMD EPYC).", "The learned potential PET-OMat, screening and relaxations of candidate slabs, 4 runs: from 70 s (at most 96 atoms, 1 face) to 2.1 min (at most 145 atoms, 3 faces) on 16 vCPUs (AMD EPYC), summing to 6.6 min.", "Our DFT code, r²SCAN relaxation in a fixed cell, 2 runs (spin-polarised, cell with vacuum, 6 steps): 1.9 min (64 atoms, 15 k-points) and 2.4 min (32 atoms, 35 k-points) on 16 vCPUs (Intel Xeon).", "Our DFT code, r²SCAN relaxation in a fixed cell, 2 runs (96 atoms, 15 k-points, spin-polarised, cell with vacuum): 9.4 min (5 steps) and 55 min (10 steps) on 32 vCPUs (Intel Xeon).", "Our DFT code, r²SCAN single point, 5 runs (spin-polarised): from 3.7 min (32 atoms, 350 k-points) to 6.6 min (32 atoms, 392 k-points) on 16 vCPUs (Intel Xeon), summing to 23 min.", "Our DFT code, r²SCAN single point, 2 runs (96 atoms, 28 k-points, spin-polarised, cell with vacuum): 22 to 28 min each on 32 vCPUs (Intel Xeon).", "Together these used 70 vCPU-hours.", "These runs were for 4 cuts of its faces together."]}}